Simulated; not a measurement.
{"formula": "CuC6H8O4·2H2O", "space_group": "P-1", "property": "electric field gradients and quadrupole couplings", "method": {"name": "r²SCAN+rVV10", "program": "dft", "known_error": "In our tests on 74 crystals, none a known magnet or with a U, 83 quadrupole couplings lay typically 10% from the measured ones, but small ones can be far off, and in four salts with nearly degenerate d orbitals Fe's Mössbauer splittings were mostly 1.6 to 3 times too large."}, "notes": ["The gradients are for atoms at rest. Vzz is the tensor's principal value of largest size. A coupling is the size of eQVzz/h, for the isotope's tabulated quadrupole moment Q (Stone, IAEA, INDC(NDS)-0833, 2021). A site's number counts its element's sites in the structure's order.", "The gradients are those of the magnetic state, whose order, uneven filling of the orbitals or slight distortion can give a site a gradient or an asymmetry that the structure's symmetry forbids. Where it makes a site's atoms differ, the largest is given. An NQR line leaves out the hyperfine field of that order, which would split it.", "Our tests had no ²H. Where water or a CH₃, NH₃ or NH₄ group turns, a measured coupling is an average, and can be far smaller.", "The remaining notes are on the crystal's structure and ground state.", "r²SCAN binds monovalent Cu in oxides too weakly against divalent Cu and the metal, by about 0.1 eV for each Cu atom in our test against measurement. So it makes Cu₂O unstable against CuO and Cu, though the real one is stable.", "Without a U, the gap in r²SCAN+rVV10 of a compound with moments on an open d shell can be several times too narrow.", "r²SCAN+rVV10 can choose the wrong magnetic order, or give one to a crystal that really has none."], "caution": "Some of these results are doubtful; see the notes after them.", "values": {"sites": {"Cu": {"Vzz_1e21_V_per_m2": -9.92, "asymmetry": 0.08, "Vzz_axis": "at 85° to its shortest bond (to O)", "isotope": "63Cu", "quadrupole_coupling_size_MHz": 52.8, "highest_NQR_line_MHz": 26.4}, "H1": {"Vzz_1e21_V_per_m2": 2.7, "asymmetry": 0.03, "isotope": "2H", "quadrupole_coupling_size_MHz": 0.187, "highest_NQR_line_MHz": 0.141}, "H2": {"Vzz_1e21_V_per_m2": 2.65, "asymmetry": 0.03, "isotope": "2H", "quadrupole_coupling_size_MHz": 0.183, "highest_NQR_line_MHz": 0.139}, "H3": {"Vzz_1e21_V_per_m2": 2.78, "asymmetry": 0.06, "isotope": "2H", "quadrupole_coupling_size_MHz": 0.192, "highest_NQR_line_MHz": 0.147}, "H4": {"Vzz_1e21_V_per_m2": 2.89, "asymmetry": 0.13, "isotope": "2H", "quadrupole_coupling_size_MHz": 0.2, "highest_NQR_line_MHz": 0.156}, "H5": {"Vzz_1e21_V_per_m2": 2.77, "asymmetry": 0.02, "isotope": "2H", "quadrupole_coupling_size_MHz": 0.191, "highest_NQR_line_MHz": 0.145}, "H6": {"Vzz_1e21_V_per_m2": 2.47, "asymmetry": 0.14, "isotope": "2H", "quadrupole_coupling_size_MHz": 0.171, "highest_NQR_line_MHz": 0.134}, "C1": {"Vzz_1e21_V_per_m2": 0.83, "asymmetry": 0.55}, "C2": {"Vzz_1e21_V_per_m2": 0.76, "asymmetry": 0.97}, "C3": {"Vzz_1e21_V_per_m2": 4.08, "asymmetry": 0.63}, "O1": {"Vzz_1e21_V_per_m2": 10.8, "asymmetry": 0.53, "isotope": "17O", "quadrupole_coupling_size_MHz": 6.68, "highest_NQR_line_MHz": 1.91}, "O2": {"Vzz_1e21_V_per_m2": -12.9, "asymmetry": 0.43, "isotope": "17O", "quadrupole_coupling_size_MHz": 7.99, "highest_NQR_line_MHz": 2.32}, "O3": {"Vzz_1e21_V_per_m2": -10.8, "asymmetry": 0.65, "isotope": "17O", "quadrupole_coupling_size_MHz": 6.7, "highest_NQR_line_MHz": 1.88}}}, "structure": {"cell": {"a": 3.719, "b": 4.735, "c": 11.396, "alpha": 82.76, "beta": 83.28, "gamma": 85.82}, "sites": [["Cu", "1a", 0, 0, 0], ["H", "2i", 0.1258, 0.7912, 0.4415], ["H", "2i", 0.2328, 0.6719, 0.6606], ["H", "2i", 0.2209, 0.4032, 0.3063], ["H", "2i", 0.2307, 0.3931, 0.0963], ["H", "2i", 0.3274, 0.2925, 0.5225], ["H", "2i", 0.4283, 0.0955, 0.1485], ["C", "2i", -0.0468, 0.5004, 0.3326], ["C", "2i", 0.0557, 0.3843, 0.5482], ["C", "2i", 0.1505, 0.2765, 0.7662], ["O", "2i", 0.0061, 0.6923, 0.1285], ["O", "2i", 0.376, 0.0777, 0.7448], ["O", "2i", 0.3348, 0.2041, 0.0755]], "relaxed_in": "r²SCAN+rVV10", "starting_structure": "a measured one from the Crystallography Open Database"}, "ground_state": {"method": "r²SCAN+rVV10", "program": "dft", "energy_above_hull_meV_per_atom": 115, "magnetic_order": "ferromagnetic", "kind_of_order_is_decided_in_this_method": false}, "notes_on_the_results": {"notes": ["By Löwdin's projections, Cu's d orbitals hold 9.28 electrons, and dxy + dx²−y² − (dxz + dyz)/2 − dz² is −0.62, with z along the axis of Vzz. These counts move charge from anions to cations, so they compare only between sites with like neighbours, and to about 0.03 electron. A positive imbalance makes Vzz more positive, but uneven p orbitals, which aren't counted, often outweigh it.", "Where the asymmetry is near 1, Vzz's sign and axis say little.", "The remaining notes are on the crystal's structure and ground state.", "Its volume ends 7% smaller than in the measured structure from which it began. The calculation leaves out thermal and zero-point expansion.", "The magnetic order is undecided, since the lowest states are too close to rank with confidence.", "The gap depends on the order: in r²SCAN+rVV10 and on the same k-points, another state, with opposed spins and no net moment, has a gap that is 0.20 eV wider."]}, "run_times": {"this_property": ["r²SCAN+rVV10 single point with electric field gradients (25 atoms, 216 k-points, spin-polarised): 33 s on 16 vCPUs (AMD EPYC).", "r²SCAN+rVV10 single point (25 atoms, 216 k-points, spin-polarised): 34 s on 16 vCPUs (AMD EPYC).", "Together these used 18 vCPU-minutes."]}}